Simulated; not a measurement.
{"formula": "Ca2AlF8", "space_group": "C2/m", "property": "magnetocrystalline anisotropy and orbital moments", "method": {"name": "r²SCAN with spin–orbit coupling, by second variation with a local stand-in for r²SCAN's exchange–correlation kernel in the spins' response", "program": "dft", "known_error": "Our tests hardly cover such a crystal, and so don't give its error."}, "notes": ["These values belong to the calculated collinear order, which may well not be the real one, and another order would have others.", "Orbital moments are means over a site's atoms, within atomic spheres, in second variation, and positive where parallel to the atom's spin.", "The finest k-mesh has 1,008 points, with 85 empty bands and a smearing of 0.05 eV.", "The anisotropy is for 0 K, and includes the dipolar energy. We haven't tested the orbital moments against measurements.", "An element's sites are numbered as they come in the structure.", "The remaining notes are on the crystal's structure and ground state.", "Where the moments lie on non-metals, the gap in r²SCAN can be far narrower than a hybrid functional's.", "r²SCAN can choose the wrong magnetic order, or give one to a crystal that really has none."], "caution": "Some of these results are doubtful; see the notes after them.", "values": {"anisotropy_constant_MJ_per_m3": 0.015, "anisotropy_energy_meV_per_magnetic_atom": 0.0063, "easy_axis": "[0.44 0 1]", "hard_axis": "[−0.56 0 1]", "direction_is_clear_of_the_known_error": false, "spin_magnetisation_T": 0.08, "orbital_moments_μB": {"spins along [0.44 0 1]": {"F1": 0.0}, "spins along b": {"F1": 0.004}}}, "structure": {"cell": {"a": 9.584, "b": 7.031, "c": 4.5, "beta": 114.14}, "sites": [["Ca", "4i", 0.3396, 0, 0.6265], ["Al", "2a", 0, 0, 0], ["F", "4i", 0.0946, 0, 0.7158], ["F", "4i", 0.4028, 0, 0.1799], ["F", "8j", 0.133, 0.1766, 0.2366]], "relaxed_in": "r²SCAN", "starting_structure": "a calculated one from the Alexandria database"}, "ground_state": {"method": "r²SCAN", "program": "dft", "energy_above_hull_meV_per_atom": 61, "magnetic_order": "ferromagnetic", "kind_of_order_is_decided_in_this_method": false}, "notes_on_the_results": {"notes": ["These values may be far off, even in sign, since it is an insulator in which F's moment isn't that of a d shell.", "Spin–orbit coupling is added to the collinear state by second variation. In r²SCAN the spin moments within atomic spheres are F1 0.41, F2 0.04 μB. Without spin–orbit coupling, and on a rough k-mesh, the gap is about 0.6 eV.", "The easiest direction comes out as [0.44 0 1]. Spins along b cost 0.0063 meV per magnetic atom more, and along [−0.56 0 1], the hardest, 0.0107. The barrier between the first two is K = 0.0146 MJ/m³. K is less than semilocal functionals usually miss by in an insulator, so which direction is easier isn't settled.", "In meV per magnetic atom, the energy along b less that along [0.44 0 1] is made of +0.0043 from spin–orbit coupling in second variation and +0.0021 from the dipolar fields of every atom's moment, an anion's too (without a sample's shape). Half the change in each element's spin–orbit energy is Ca +0.0000, Al +0.0000, F +0.0043. That splits what two elements cause together equally between them, and would add up to the first part if second order were exact.", "The anisotropy field 2|K|/M would be 0.44 T and the hardness 1.61, but no field, magnetic hardness or energy product is given as a value, since K's sign isn't settled.", "The remaining notes are on the crystal's structure and ground state.", "The magnetic order is undecided, since the lowest states are too close to rank with confidence."]}, "run_times": {"this_property": ["r²SCAN single point with force-theorem magnetic anisotropy, 2 runs (11 atoms, 126 k-points, spin-polarised): 19 s and 50 s (1,008-point k-mesh for the non-self-consistent bands) on 16 vCPUs (AMD EPYC).", "pymatgen, Ewald sums of magnetic dipoles: 1 s on 4 vCPUs (AMD EPYC).", "Together these used 18 vCPU-minutes."]}}